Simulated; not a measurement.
{"formula": "Y2IrGe2", "space_group": "C2/m", "property": "relaxed structure and formation energy", "method": {"name": "r²SCAN", "program": "dft", "known_error": "On alloys and other crystals with few anions or none in our tests, it missed measured formation enthalpies by 0.05 eV per atom and volumes by 1.5% on average. Its competing phases and elements may have used one too. Put on one zero, their energies agreed within 0.13 meV per atom in nine of ten, but about one magnetic run in fifty ended in another state."}, "notes": ["A learned potential took the relaxation's first steps, and DFT finished it. No distortion of lower symmetry was looked for, except any that an order of spins or orbitals brings, so the crystal may be unstable against one.", "The values with spin–orbit coupling rest on a further run, with no atom moved. All the others leave it out.", "The hull is built from a list of measured and predicted phases of these elements, in the same method. Most of those were relaxed by a learned potential and then loosely by DFT, which in a few left the potential's cell as it was.", "In our tests the cohesive energies of 22 transition metals missed by 0.4 eV per atom on average, and a compound carries its elements' errors in proportion.", "The states at the Fermi level are averaged over about 0.1 eV.", "A label such as Y1 counts that element's sites, in the structure's order.", "The formation energy is relative to hcp Y (ferromagnetic in r²SCAN, unlike the real metal; the moments lower that metal by about 40 meV per Y atom), fcc Ir and diamond Ge.", "Our list of phases has no other structure of this formula, so none was compared."], "values": {"formation_energy_eV_per_atom": -1.018, "energy_above_hull_meV_per_atom": 0, "cohesive_energy_eV_per_atom": 5.64, "band_gap_eV": 0.0, "states_at_fermi_level_per_eV_per_atom": 0.39, "unenhanced_sommerfeld_coefficient_mJ_per_K2_per_mol_of_atoms": 0.91, "density_g_per_cm3": 8.26, "volume_Å3_per_atom": 20.73, "magnetic_order": "none", "formation_energy_with_spin_orbit_eV_per_atom": -1.014, "band_gap_with_spin_orbit_eV": 0.0, "states_at_fermi_level_with_spin_orbit_per_eV_per_atom": 0.4, "dimensions_of_bonding": 3, "is_polar": false, "nearest_neighbours_Å": {"Ir–Ge": 2.49, "Y–Ir": 2.97}, "neighbours": {"Y1": "4 Ir (1 at 2.97, 2 at 3.13 and 1 at 3.28 Å), 7 Ge at 2.99 to 3.26 Å and 2 Y at 3.49 and 3.58 Å", "Y2": "2 Ir at 2.99 Å, 6 Ge at 3.02 to 3.12 Å and 6 Y at 3.49 to 3.86 Å", "Ir": "4 Ge (2 at 2.49, 1 at 2.56 and 1 at 2.74 Å) and 6 Y at 2.97 to 3.28 Å", "Ge1": "3 Ir (2 at 2.49 and 1 at 2.74 Å), 1 Ge at 2.82 Å and 6 Y at 2.99 to 3.26 Å", "Ge2": "1 Ir at 2.56 Å, 1 Ge at 2.58 Å (Ir–Ge–Ge 108°) and 7 Y at 3.01 to 3.12 Å"}, "shortest_distances_of_other_pairs_Å": {"Ir–Ir": 3.88}, "lowest_mixture_of_other_formulas": [{"formula": "Y3Ir2Ge3", "space_group": "Cmcm", "share_of_atoms": 0.8, "formation_energy_eV_per_atom": -1.017, "structure_is_by_analogy": true}, {"formula": "YGe", "space_group": "Cmcm", "share_of_atoms": 0.2, "formation_energy_eV_per_atom": -0.977, "structure_is_from": "the Materials Project"}], "energy_above_that_mixture_meV_per_atom": -9}, "structure": {"cell": {"a": 10.506, "b": 4.291, "c": 10.315, "beta": 116.96}, "sites": [["Y", "4i", 0.0103, 0, 0.3315], ["Y", "4i", 0.1904, 0, 0.118], ["Ir", "4i", 0.2707, 0, 0.665], ["Ge", "4i", 0.3505, 0, 0.4462], ["Ge", "4i", 0.482, 0, 0.1156]], "relaxed_in": "r²SCAN", "before_relaxation": {"source": "a calculated one, made by putting other elements into a structure from the Materials Project or the Crystallography Open Database and relaxing it with the learned potential PET-OMat", "space_group": "C2/m", "cell": {"a": 10.556, "b": 4.304, "c": 10.373, "beta": 117.06}, "sites": [["Y", "4i", 0.0065, 0, 0.3293], ["Y", "4i", 0.1895, 0, 0.1182], ["Ir", "4i", 0.2722, 0, 0.664], ["Ge", "4i", 0.3509, 0, 0.4476], ["Ge", "4i", 0.4804, 0, 0.1162]]}}, "notes_on_the_results": {"notes": ["The relaxed crystal is itself among the listed phases, one from Alexandria.", "No lower state came from starting with parallel or opposed spins."]}, "run_times": {"relaxation_and_ground_state": ["The learned potential PET-MAD, first guess at the structure, which DFT may not use (10 atoms): 15 s on 4 vCPUs (AMD EPYC).", "r²SCAN single point, 4 runs (10 atoms): from 12 s (200 k-points, light settings) to 39 s (60 k-points, spin-polarised) on 4 vCPUs (AMD EPYC), summing to 86 s.", "r²SCAN single point, 9 runs: from 6 s (10 atoms, 192 k-points, spin-polarised, light settings) to 31 s (20 atoms, 96 k-points, spin-polarised, light settings) on 16 vCPUs (AMD EPYC), summing to 2.4 min.", "r²SCAN relaxation (10 atoms, 240 k-points, 7 steps): 20 s on 16 vCPUs (AMD EPYC).", "r²SCAN single point with band energies (10 atoms, 240 k-points, bands at 283 k-points): 18 s on 16 vCPUs (AMD EPYC).", "r²SCAN single point with density of states (10 atoms, 120 k-points, 960-point k-mesh for the density of states): 11 s on 16 vCPUs (AMD EPYC).", "r²SCAN+SOC single point with density of states (10 atoms, 120 k-points, 960-point k-mesh for the density of states): 68 s on 16 vCPUs (AMD EPYC).", "Together these used 77 vCPU-minutes."]}}